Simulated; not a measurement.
{"series": "Hf0.5Zr0.5O2 with 3 X on cation sites and 3 V on cation sites, in a cell of 32 formula units, stress-free", "what_changes": "the element X", "about": "These values are gathered from the members' own records, and the series may have further members that aren't given here. A pair of members is compared in the methods that have both. The methods disagree on it if two put it in opposite orders, each by more than any stated margin, and it's otherwise too close to tell if one is within that margin. Signs are counted likewise. A percentage is null where the mean size is within the margin. Agreement between methods doesn't show that they're right.", "quantities": [{"quantity": "the monoclinic (P2₁/c) phase's energy over the polar phase's, in meV per formula unit", "methods_and_checks": ["DFT, from structures that the learned potential PET-MAD proposed. Each semilocal functional has its own relaxations, and any other method is a single point on those of r²SCAN+rVV10. The nearest checks against measurements follow, for r²SCAN+rVV10. The tetragonal phase's energy over the monoclinic's at 0 K, against the heats of that change in hot HfO2 and ZrO2: 28% too high on 2 values (mark 30%); the change is 98% off. This missed our marks. Whether the dopants with which one lab found a high remanent polarisation (Y, La, Sr, Ba, Nd, Sm and Er) favour polar over monoclinic HfO2, at 6.25%, more than those with a low one (Al, Ga, In, Mg, Co and Ni): 42 of 42 pairs go the right way. This met our marks. The order within either group wasn't tested. Which way HfO2's phases move with more Y, Sr, Ba, Mg or Ce, against experiment: 5 of 6 go the right way. This met our marks. The wrong one is Mg's."], "members": [{"member": "Al", "note": "The polar phase isn't kept in r²SCAN.", "r²SCAN+rVV10": -45.9, "PBEsol": -55.7, "LDA": -44.3, "HSE06": -69.6}, {"member": "Ga", "note": "The polar phase isn't kept in r²SCAN.", "r²SCAN+rVV10": -33.6, "PBEsol": -45.0, "LDA": -33.0, "HSE06": -57.3}, {"member": "Sc", "r²SCAN+rVV10": -27.9, "r²SCAN": -41.5, "PBEsol": -42.6, "LDA": -34.2, "HSE06": -51.6}, {"member": "Y", "note": "Its own record lists a doubt. The cell that is listed as the polar phase is strongly distorted, and lies 28% of the way to the tetragonal phase.", "r²SCAN": -19.2, "PBEsol": -25.7, "LDA": -17.0, "HSE06": -27.6}, {"member": "La", "note": "Its own record lists a doubt. The cell that is listed as the polar phase is strongly distorted, and lies 30% of the way to the tetragonal phase.", "r²SCAN": 9.8, "PBEsol": 2.2, "LDA": 10.0, "HSE06": 3.1}]}, {"quantity": "the tetragonal (P4₂/nmc) phase's energy over the polar phase's, in meV per formula unit", "methods_and_checks": ["DFT, from structures that the learned potential PET-MAD proposed. Each semilocal functional has its own relaxations, and any other method is a single point on those of r²SCAN+rVV10. The nearest checks against measurements follow, for r²SCAN+rVV10. The tetragonal phase's energy over the monoclinic's at 0 K, against the heats of that change in hot HfO2 and ZrO2: 28% too high on 2 values (mark 30%); the change is 98% off. This missed our marks. Whether the dopants with which one lab found a high remanent polarisation (Y, La, Sr, Ba, Nd, Sm and Er) favour polar over monoclinic HfO2, at 6.25%, more than those with a low one (Al, Ga, In, Mg, Co and Ni): 42 of 42 pairs go the right way. This met our marks. The order within either group wasn't tested. Which way HfO2's phases move with more Y, Sr, Ba, Mg or Ce, against experiment: 5 of 6 go the right way. This met our marks. The wrong one is Mg's."], "members": [{"member": "Al", "note": "The polar phase isn't kept in r²SCAN. Its own record lists a doubt. The cell that is listed as tetragonal is so only on average. It has distorted with the cell's own period, and only 38% of the Hf and Zr that could have eight bonds keep them. An undistorted tetragonal phase would lie higher.", "r²SCAN+rVV10": -48.5, "PBEsol": -43.2, "LDA": -42.7, "HSE06": -55.1}, {"member": "Ga", "note": "The polar phase isn't kept in r²SCAN. Its own record lists a doubt. The cell that is listed as tetragonal is so only on average. It has distorted with the cell's own period, and only 38% of the Hf and Zr that could have eight bonds keep them. An undistorted tetragonal phase would lie higher.", "r²SCAN+rVV10": -39.0, "PBEsol": -36.0, "LDA": -35.6, "HSE06": -45.5}, {"member": "Sc", "r²SCAN+rVV10": -19.0, "r²SCAN": -17.0, "PBEsol": -13.0, "LDA": -16.9, "HSE06": -23.3}, {"member": "Y", "note": "Its own record lists a doubt. The cell that is listed as the polar phase is strongly distorted, and lies 28% of the way to the tetragonal phase.", "r²SCAN": -23.6, "PBEsol": -25.2, "LDA": -34.6, "HSE06": -25.7}, {"member": "La", "note": "Its own record lists a doubt. The cell that is listed as the polar phase is strongly distorted, and lies 30% of the way to the tetragonal phase. The cell that is listed as tetragonal is so only on average. It has distorted with the cell's own period, and only 62% of the Hf and Zr that could have eight bonds keep them. An undistorted tetragonal phase would lie higher.", "r²SCAN": -25.0, "PBEsol": -29.2, "LDA": -40.0, "HSE06": -26.9}]}, {"quantity": "the polar phase's gap, in eV", "methods_and_checks": ["DFT, from structures that the learned potential PET-MAD proposed. Each semilocal functional has its own relaxations, and any other method is a single point on those of r²SCAN+rVV10. The gap counts a defect's level. The nearest checks against measurements follow. The HSE06 gap, against a film of Hf0.5Zr0.5O2: 6% too high on 1 value (mark 10%). This met our marks."], "members": [{"member": "Al", "note": "The polar phase isn't kept in r²SCAN.", "r²SCAN+rVV10": 2.06, "PBEsol": 1.81, "LDA": 1.68, "HSE06": 3.2}, {"member": "Ga", "note": "The polar phase isn't kept in r²SCAN.", "r²SCAN+rVV10": 2.13, "PBEsol": 1.91, "LDA": 1.74, "HSE06": 3.27}, {"member": "Sc", "r²SCAN+rVV10": 1.92, "r²SCAN": 1.97, "PBEsol": 1.72, "LDA": 1.66, "HSE06": 3.05}, {"member": "Y", "note": "Its own record lists a doubt. The cell that is listed as the polar phase is strongly distorted, and lies 28% of the way to the tetragonal phase.", "r²SCAN+rVV10": 2.34, "r²SCAN": 2.41, "PBEsol": 2.06, "LDA": 1.77, "HSE06": 3.53}, {"member": "La", "note": "Its own record lists a doubt. The cell that is listed as the polar phase is strongly distorted, and lies 30% of the way to the tetragonal phase.", "r²SCAN+rVV10": 2.38, "r²SCAN": 2.48, "PBEsol": 2.09, "LDA": 1.89, "HSE06": 3.56}], "agreement": {"margin": 0.03, "all methods": {"on_each_member's_sign": {"agree": 5, "disagree": 0}, "on_each_pair's_order": {"agree": 7, "disagree": 0, "too_close_to_tell": 3}}, "PBEsol against r²SCAN+rVV10": {"on_each_member's_sign": {"agree": 5, "disagree": 0}, "on_each_pair's_order": {"agree": 9, "disagree": 0, "too_close_to_tell": 1}, "mean_difference": -0.248, "mean_absolute_difference_as_percent_of_the_mean_size": 11.4, "mean_absolute_difference_in_changes_between_members_as_percent_of_their_mean_size": 20.0}, "LDA against r²SCAN+rVV10": {"on_each_member's_sign": {"agree": 5, "disagree": 0}, "on_each_pair's_order": {"agree": 8, "disagree": 0, "too_close_to_tell": 2}, "mean_difference": -0.418, "mean_absolute_difference_as_percent_of_the_mean_size": 19.3, "mean_absolute_difference_in_changes_between_members_as_percent_of_their_mean_size": 60.8}, "HSE06 against r²SCAN+rVV10": {"on_each_member's_sign": {"agree": 5, "disagree": 0}, "on_each_pair's_order": {"agree": 9, "disagree": 0, "too_close_to_tell": 1}, "mean_difference": 1.16, "mean_absolute_difference_as_percent_of_the_mean_size": 53.4, "mean_absolute_difference_in_changes_between_members_as_percent_of_their_mean_size": 13.3}, "r²SCAN against r²SCAN+rVV10": {"on_each_member's_sign": {"agree": 3, "disagree": 0}, "on_each_pair's_order": {"agree": 3, "disagree": 0}, "mean_difference": 0.0733, "mean_absolute_difference_as_percent_of_the_mean_size": 3.3, "mean_absolute_difference_in_changes_between_members_as_percent_of_their_mean_size": 10.9}}}, {"quantity": "the barrier to uniform reversal by the tetragonal structure, in meV per formula unit", "methods_and_checks": ["DFT, from structures that the learned potential PET-MAD proposed. Each semilocal functional has its own relaxations, and any other method is a single point on those of r²SCAN+rVV10. A barrier is its top over the starting state, so it leaves out the larger climb from any lower structure on the way. Barriers have no measured values. The nearest checks against measurements follow, for r²SCAN+rVV10. The steepest slope of a uniform reversal's energy against its polarisation, on the route where it's least, against the coercive fields along c of (111) HfO2 films with Ce, Y or Zr: 7.7 times as large on 5 values (mark 50%). This missed our marks. Films switch by nuclei and moving walls."], "members": [{"member": "Al", "note": "No value, as the reversed state relaxed to a structure nearer to the tetragonal phase."}, {"member": "Ga", "note": "No value, as the reversed state relaxed to a structure nearer to the tetragonal phase."}, {"member": "Sc", "r²SCAN+rVV10": 37.1, "r²SCAN": 38.9, "PBEsol": 39.4, "LDA": 37.5, "HSE06": 35.3}, {"member": "Y", "note": "Its own record lists a doubt. The cell that is listed as the polar phase is strongly distorted, and lies 28% of the way to the tetragonal phase.", "r²SCAN": 38.2, "PBEsol": 29.1, "LDA": 25.1, "HSE06": 37.6}, {"member": "La", "note": "Its own record lists a doubt. The cell that is listed as the polar phase is strongly distorted, and lies 30% of the way to the tetragonal phase.", "r²SCAN": 52.3, "PBEsol": 40.9, "LDA": 34.5, "HSE06": 51.2}]}, {"quantity": "the barrier to uniform reversal across the cation planes, in meV per formula unit", "methods_and_checks": ["DFT, from structures that the learned potential PET-MAD proposed. Each semilocal functional has its own relaxations, and any other method is a single point on those of r²SCAN+rVV10. A barrier is its top over the starting state, so it leaves out the larger climb from any lower structure on the way. Barriers have no measured values. The nearest checks against measurements follow, for r²SCAN+rVV10. The steepest slope of a uniform reversal's energy against its polarisation, on the route where it's least, against the coercive fields along c of (111) HfO2 films with Ce, Y or Zr: 7.7 times as large on 5 values (mark 50%). This missed our marks. Films switch by nuclei and moving walls."], "members": [{"member": "Al", "note": "No value, as the reversed state relaxed to a structure nearer to the tetragonal phase."}, {"member": "Ga", "note": "No value, as the reversed state relaxed to a structure nearer to the tetragonal phase."}, {"member": "Sc", "r²SCAN+rVV10": 113.2, "r²SCAN": 131.9, "PBEsol": 114.2, "LDA": 102.2, "HSE06": 151.8}, {"member": "Y", "note": "Its own record lists a doubt. The cell that is listed as the polar phase is strongly distorted, and lies 28% of the way to the tetragonal phase.", "r²SCAN": 127.6, "PBEsol": 107.5, "LDA": 95.4, "HSE06": 150.2}, {"member": "La", "note": "Its own record lists a doubt. The cell that is listed as the polar phase is strongly distorted, and lies 30% of the way to the tetragonal phase.", "r²SCAN": 125.4, "PBEsol": 104.4, "LDA": 91.5, "HSE06": 146.7}]}, {"quantity": "the barrier on the lowest free path found, in meV per formula unit", "methods_and_checks": ["DFT, from structures that the learned potential PET-MAD proposed. Each semilocal functional has its own relaxations, and any other method is a single point on those of r²SCAN+rVV10. A barrier is its top over the starting state, so it leaves out the larger climb from any lower structure on the way. On a free path the rows of atoms needn't reverse in step, so its barrier depends on the cell's size. The main method is r²SCAN+rVV10. The other methods have only the saddle that is highest in the main one. Barriers have no measured values. The nearest checks against measurements follow, for r²SCAN+rVV10. The steepest slope of a uniform reversal's energy against its polarisation, on the route where it's least, against the coercive fields along c of (111) HfO2 films with Ce, Y or Zr: 7.7 times as large on 5 values (mark 50%). This missed our marks. Films switch by nuclei and moving walls."], "members": [{"member": "Al", "note": "No value, for a reason that its own record gives."}, {"member": "Ga", "note": "No value, for a reason that its own record gives."}, {"member": "Sc", "note": "Not every route had a reversed state to search towards. Its own record lists a doubt. On the free path HSE06 has only a point at the r²SCAN+rVV10 top, and is much lower there. Its own top may lie elsewhere on that path and be higher.", "r²SCAN+rVV10": 12.9, "r²SCAN": 11.3, "PBEsol": 15.4, "LDA": 15.8, "HSE06": 7.6}, {"member": "Y", "note": "Its own record lists a doubt. The cell that is listed as the polar phase is strongly distorted, and lies 28% of the way to the tetragonal phase. In PET-MAD the free path passes through a structure 32 meV per formula unit below both polar states. The barrier that is given counts from the start, and the climb out of that structure is larger.", "r²SCAN": 15.3, "PBEsol": 15.1, "HSE06": 14.7}, {"member": "La", "note": "Its own record lists a doubt. The cell that is listed as the polar phase is strongly distorted, and lies 30% of the way to the tetragonal phase.", "r²SCAN": 22.5, "PBEsol": 22.0, "LDA": 24.4, "HSE06": 20.6}]}, {"quantity": "the polarisation that reverses by the tetragonal structure, in μC/cm²", "methods_and_checks": ["DFT, from structures that the learned potential PET-MAD proposed. Each semilocal functional has its own relaxations, and any other method is a single point on those of r²SCAN+rVV10. The nearest checks against measurements follow, for r²SCAN+rVV10. The polarisation by the tetragonal route, against spontaneous ones inferred from Y-doped HfO2 films: 12% off on 3 values (mark 20%). This met our marks. That polarisation, against √3 times the remanent one of (111) HfO2 films with Ce, Y or Zr: 2.1 times as large on 5 values (mark 20%); the changes are 46% off; 2 of 2 go the right way. This missed our marks. A remanent value counts only the part of a film that is polar and switches."], "members": [{"member": "Al", "note": "No value, as the reversed state relaxed to a structure nearer to the tetragonal phase."}, {"member": "Ga", "note": "No value, as the reversed state relaxed to a structure nearer to the tetragonal phase."}, {"member": "Sc", "r²SCAN+rVV10": 44.0, "r²SCAN": 41.6, "PBEsol": 44.6, "LDA": 49.9}, {"member": "Y", "note": "Its own record lists a doubt. The cell that is listed as the polar phase is strongly distorted, and lies 28% of the way to the tetragonal phase.", "r²SCAN": 33.7, "PBEsol": 37.8, "LDA": 45.1}, {"member": "La", "note": "Its own record lists a doubt. The cell that is listed as the polar phase is strongly distorted, and lies 30% of the way to the tetragonal phase.", "r²SCAN": 29.2, "PBEsol": 34.0, "LDA": 38.8}]}, {"quantity": "the polarisation that reverses across the cation planes, in μC/cm²", "methods_and_checks": ["DFT, from structures that the learned potential PET-MAD proposed. Each semilocal functional has its own relaxations, and any other method is a single point on those of r²SCAN+rVV10. The nearest checks against measurements follow, for r²SCAN+rVV10. The polarisation by the tetragonal route, against spontaneous ones inferred from Y-doped HfO2 films: 12% off on 3 values (mark 20%). This met our marks. That polarisation, against √3 times the remanent one of (111) HfO2 films with Ce, Y or Zr: 2.1 times as large on 5 values (mark 20%); the changes are 46% off; 2 of 2 go the right way. This missed our marks. A remanent value counts only the part of a film that is polar and switches."], "members": [{"member": "Al", "note": "No value, as the reversed state relaxed to a structure nearer to the tetragonal phase."}, {"member": "Ga", "note": "No value, as the reversed state relaxed to a structure nearer to the tetragonal phase."}, {"member": "Sc", "r²SCAN+rVV10": 76.7, "r²SCAN": 78.4, "PBEsol": 76.3, "LDA": 71.8}, {"member": "Y", "note": "Its own record lists a doubt. The cell that is listed as the polar phase is strongly distorted, and lies 28% of the way to the tetragonal phase.", "r²SCAN": 84.2, "PBEsol": 81.5, "LDA": 77.1}, {"member": "La", "note": "Its own record lists a doubt. The cell that is listed as the polar phase is strongly distorted, and lies 30% of the way to the tetragonal phase.", "r²SCAN": 88.5, "PBEsol": 84.6, "LDA": 79.1}]}]}